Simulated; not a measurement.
{"formula": "Rb2CuHgCl6", "space_group": "I4/mmm", "property": "relaxed structure and formation energy", "method": {"name": "r²SCAN+U+rVV10 (U = 3 eV on Cu)", "program": "dft", "known_error": "On oxides, oxysalts and halides of mono- and divalent Cu in our tests, each left out of the fit of its elements' energies, it missed measured formation enthalpies by 0.02 eV per atom on average. Its competing phases and elements may have used any of our builds. Put on one zero, their energies agreed within 0.13 meV per atom in nine of ten, but about one magnetic run in fifty ended in another state."}, "notes": ["A learned potential took the relaxation's first steps, and DFT finished it. No distortion of lower symmetry was looked for, except any that an order of spins or orbitals brings, so the crystal may be unstable against one.", "The values with spin–orbit coupling rest on a further run, with no atom moved and the spins started along c. All the others leave it out.", "The hull is built from a list of measured and predicted phases of these elements, in the same method. Most of those were relaxed by a learned potential and then loosely by DFT, which in a few left the potential's cell as it was.", "The energies of the metals with a U, and of O₂, F₂ and Cl₂, each have a shift that is fitted to measured formation enthalpies.", "A label such as Cl1 counts that element's sites, in the structure's order.", "The formation energy is relative to bcc Rb, Cu's fitted energy, solid Hg and Cl₂'s fitted energy.", "Our list of phases has no other structure of this formula, so none was compared.", "Its gap is called direct or indirect in the zone of the magnetic cell, which is twice as large as the crystal's primitive cell and folds its bands.", "In our tests on five chlorides and bromides, the gap in r²SCAN with a U was up to 1.5 eV too narrow.", "r²SCAN+U+rVV10 can choose the wrong magnetic order, or give one to a crystal that really has none."], "caution": "Some of these results are doubtful; see the notes after them.", "structure": {"cell": {"a": 7.206, "c": 10.306}, "sites": [["Rb", "4d", 0, 0.5, 0.25], ["Cu", "2a", 0, 0, 0], ["Hg", "2b", 0, 0, 0.5], ["Cl", "4e", 0, 0, 0.2685], ["Cl", "8h", 0.2243, 0.2243, 0]], "relaxed_in": "r²SCAN+U+rVV10 (U = 3 eV on Cu)", "before_relaxation": {"source": "a calculated one, made by putting other elements into a structure from the Materials Project or the Crystallography Open Database and relaxing it with the learned potential PET-OMat", "space_group": "I4/mmm", "cell": {"a": 7.359, "c": 10.722}, "sites": [["Rb", "4d", 0, 0.5, 0.25], ["Cu", "2a", 0, 0, 0], ["Hg", "2b", 0, 0, 0.5], ["Cl", "4e", 0, 0, 0.2759], ["Cl", "8h", 0.2202, 0.2202, 0]]}}, "values": {"formation_energy_eV_per_atom": -1.385, "energy_above_hull_meV_per_atom": 10, "band_gap_eV": 1.04, "gap_is_direct": false, "least_direct_gap_eV": 1.1, "density_g_per_cm3": 4.02, "volume_Å3_per_atom": 26.76, "magnetic_order": "antiferromagnetic", "kind_of_order_is_decided_in_this_method": true, "net_moment_μB_per_formula_unit": 0.0, "formation_energy_with_spin_orbit_eV_per_atom": -1.384, "band_gap_with_spin_orbit_eV": 1.02, "dimensions_of_bonding": 3, "is_polar": false, "nearest_neighbours_Å": {"Cu–Cl": 2.29, "Hg–Cl": 2.39, "Rb–Cl": 3.61}, "neighbours": {"Rb": "12 Cl (4 at 3.61 and 8 at 3.63 Å) [RbCl₁₂ cuboctahedron]", "Cu": "6 Cl (4 at 2.29 and 2 at 2.77 Å) [CuCl₆ octahedron, uneven bonds]", "Hg": "6 Cl (2 at 2.39 and 4 at 2.81 Å, the nearest two 180° apart)", "Cl1": "1 Hg at 2.39 Å, 1 Cu at 2.77 Å (Hg–Cl–Cu 180°) and 4 Rb at 3.61 Å", "Cl2": "1 Cu at 2.29 Å, 1 Hg at 2.81 Å (Cu–Cl–Hg 180°) and 4 Rb at 3.63 Å"}, "lowest_mixture_of_other_formulas": [{"formula": "RbCuCl3", "space_group": "Pbcn", "share_of_atoms": 0.5, "formation_energy_eV_per_atom": -1.384, "structure_is_from": "the Materials Project"}, {"formula": "RbHgCl3", "space_group": "Pnma", "share_of_atoms": 0.5, "formation_energy_eV_per_atom": -1.407, "structure_is_by_analogy": true}], "energy_above_that_mixture_meV_per_atom": 10}, "notes_on_the_results": {"notes": ["Through its 6 Cl, Cu shares corners with 6 Hg. Through its 6 Cl, Hg shares corners with 6 Cu. That count leaves out Rb.", "Occupations of the d shells' natural orbitals, out of 1 for each spin, with U = 3 eV on Cu: Cu, majority 1.00 × 3, 0.99 × 2 and minority 1.00 × 3, 0.98, 0.51.", "The electrons with a U may settle in several states, and this is the lowest that a search found in this cell."]}, "run_times": {"relaxation_and_ground_state": ["The learned potential PET-MAD, first guess at the structure, which DFT may not use (10 atoms): 10 s on 4 vCPUs (Intel Xeon).", "r²SCAN+U+rVV10 single point, 7 runs: from 13 s (10 atoms, 75 k-points, light settings) to 41 s (20 atoms, 32 k-points, spin-polarised, light settings) on 4 vCPUs (Intel Xeon), summing to 2.8 min.", "r²SCAN+U+rVV10 single point, 7 runs (spin-polarised): from 8 s (20 atoms, 15 k-points, light settings) to 33 s (20 atoms, 108 k-points) on 16 vCPUs (Intel Xeon), summing to 1.7 min.", "r²SCAN+U+rVV10 search for the lowest filling of the orbitals, 2 runs (spin-polarised, light settings): 37 s (20 atoms, 4 k-points) and 87 s (10 atoms, 2×2×2 k-mesh) on 4 vCPUs (Intel Xeon).", "r²SCAN+U+rVV10 relaxation (10 atoms, 75 k-points, spin-polarised, 6 steps): 10 s on 16 vCPUs (Intel Xeon).", "r²SCAN+U+rVV10 single point with band energies, 4 runs (20 atoms, spin-polarised): from 16 s (15 k-points, bands at 13 k-points) to 76 s (108 k-points, bands at 60 k-points) on 16 vCPUs (Intel Xeon), summing to 3.1 min.", "r²SCAN+U+rVV10+SOC single point with band energies (20 atoms, 15 k-points, bands at 13 k-points): 60 s on 16 vCPUs (Intel Xeon).", "Together these used 1.9 vCPU-hours."]}}